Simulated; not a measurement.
{"formula": "Ti4TaZn5", "space_group": "P4/mmm", "property": "Bader charges", "method": {"name": "r²SCAN, with Bader's analysis of the density", "program": "our DFT code", "known_error": "In our tests on over 100 crystals, our DFT code's and VASP's mean charges of an element differed by 0.01 e in the median, and by about 0.3 e at most, in perchlorates, where our DFT code's match a calculation with all the electrons."}, "notes": ["Sites are numbered by element in the order of the structure's list, and are given only where an element's atoms differ by 0.05 e or more.", "A Bader charge is not an oxidation state: in a salt it's usually smaller, and in an alloy it also counts how the atoms share the space.", "Our own script averages the atoms' charges, and gives any maximum of the density on a bond between two like atoms of a non-metal or metalloid to those atoms.", "Electrons between the atoms, as in an electride, count as an atom's unless the density has a maximum there.", "The values leave out spin–orbit coupling.", "The remaining notes are on the crystal's structure and ground state.", "r²SCAN can give a metal moments that are too large, or that the real one lacks, and can choose the wrong order."], "caution": "The crystal's structure or ground state is in some doubt; see the notes after the results.", "values": {"mean_charges_e": {"Ti": 1.02, "Ta": 0.53, "Zn": -0.92}, "charges_of_unlike_sites_e": {"Zn1": -1.01, "Zn2": -0.78, "Zn3": -1.01}, "mean_basin_volumes_Å3": {"Ti": 12.2, "Ta": 16.6, "Zn": 17.8}}, "structure": {"cell": {"a": 2.822, "c": 19.388}, "sites": [["Ti", "2g", 0, 0, 0.2011], ["Ti", "2g", 0, 0, 0.4004], ["Ta", "1a", 0, 0, 0], ["Zn", "1d", 0.5, 0.5, 0.5], ["Zn", "2h", 0.5, 0.5, 0.1019], ["Zn", "2h", 0.5, 0.5, 0.3008]], "relaxed_in": "r²SCAN", "starting_structure": "a calculated one from the Alexandria database"}, "ground_state": {"method": "r²SCAN", "program": "our DFT code", "energy_above_hull_meV_per_atom": 28, "magnetic_order": "antiferromagnetic", "kind_of_order_is_decided_in_this_method": false}, "notes_on_the_results": {"notes": ["The remaining notes are on the crystal's structure and ground state.", "The magnetic order is undecided, since the lowest states are too close to rank with confidence."]}, "run_times": {"this_property": ["Our DFT code, r²SCAN single point with Bader charges (20 atoms, 338 k-points, spin-polarised): 53 s on 16 vCPUs (AMD EPYC)."]}}